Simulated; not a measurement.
{"formula": "ScCoZn3", "space_group": "P-1", "property": "relaxed structure and formation energy", "method": {"name": "r²SCAN", "program": "dft", "known_error": "On magnetic metals in our tests, it missed measured formation enthalpies by 0.08 eV per atom and volumes by 2% on average. Its competing phases and elements may have used any of our builds. Put on one zero, their energies agreed within 0.13 meV per atom in nine of ten, but about one magnetic run in fifty ended in another state."}, "notes": ["A learned potential took the relaxation's first steps, and DFT finished it. No distortion of lower symmetry was looked for, except any that an order of spins or orbitals brings, so the crystal may be unstable against one.", "The hull is built from a list of measured and predicted phases of these elements, in the same method. Most of those were relaxed by a learned potential and then loosely by DFT, which in a few left the potential's cell as it was.", "In our tests the cohesive energies of 22 transition metals missed by 0.4 eV per atom on average, and a compound carries its elements' errors in proportion.", "The states at the Fermi level are averaged over about 0.1 eV.", "A label such as Zn1 counts that element's sites, in the structure's order.", "The formation energy is relative to hcp Sc (ferromagnetic in r²SCAN, unlike the real metal; the moments lower that metal by about 40 meV per Sc atom), ferromagnetic fcc Co (lower in r²SCAN than its usual form) and hcp Zn.", "Our list of phases has no other structure of this formula, so none was compared.", "r²SCAN puts the magnetic metals Cr, Fe and Co too low in energy beside many of their compounds, so one that has been made can seem unstable, most of all where that element is among its competing phases. In our tests, the formation energies of CoSb, Co₂P, Zr₂Co, HfCo₂, FeGe, FeSi and Cr₃Si lay about 0.1 to 0.2 eV per atom above measured ones, but those of Pt's alloys with Cr or Fe (CrPt₃, FePt, FePt₃ and Fe₃Pt) lay about as far below.", "r²SCAN can give a metal moments that are too large, or that the real one lacks, and can choose the wrong order."], "structure": {"cell": {"a": 4.809, "b": 5.092, "c": 6.547, "alpha": 83.34, "beta": 70.29, "gamma": 88.72}, "sites": [["Sc", "2i", 0.0882, 0.2348, 0.1076], ["Co", "2i", 0.3519, 0.7575, 0.0271], ["Zn", "2i", 0.045, 0.2877, 0.6294], ["Zn", "2i", 0.4641, 0.9521, 0.3254], ["Zn", "2i", 0.4956, 0.4544, 0.3073]], "relaxed_in": "r²SCAN", "before_relaxation": {"source": "a calculated one from the Alexandria database", "space_group": "P2_1/m", "cell": {"a": 4.799, "b": 5.14, "c": 6.703, "beta": 110.37}, "sites": [["Sc", "2e", 0.0894, 0.25, 0.3944], ["Co", "2e", 0.6551, 0.25, 0.5282], ["Zn", "2e", 0.0489, 0.25, 0.8782], ["Zn", "4f", 0.4773, 0.0002, 0.1913]]}}, "values": {"formation_energy_eV_per_atom": -0.186, "energy_above_hull_meV_per_atom": 102, "cohesive_energy_eV_per_atom": 2.82, "band_gap_eV": 0.0, "states_at_fermi_level_per_eV_per_atom": 0.51, "unenhanced_sommerfeld_coefficient_mJ_per_K2_per_mol_of_atoms": 1.19, "density_g_per_cm3": 6.65, "volume_Å3_per_atom": 14.99, "magnetic_order": "ferromagnetic", "kind_of_order_is_decided_in_this_method": true, "net_moment_μB_per_formula_unit": 0.51, "dimensions_of_bonding": 3, "is_polar": false, "nearest_neighbours_Å": {"Co–Zn": 2.4, "Sc–Co": 2.53}, "neighbours": {"Sc": "4 Co at 2.53 to 2.89 Å, 9 Zn at 2.92 to 3.19 Å and 2 Sc at 3.13 and 3.18 Å", "Co": "5 Zn at 2.40 to 2.52 Å, 4 Sc at 2.53 to 2.89 Å and 1 Co at 2.80 Å", "Zn1": "1 Co at 2.40 Å, 7 Zn at 2.54 to 2.98 Å and 3 Sc (1 at 2.95, 1 at 3.07 and 1 at 3.19 Å)", "Zn2": "2 Co at 2.49 and 2.50 Å, 7 Zn at 2.53 to 3.04 Å and 3 Sc (1 at 2.92, 1 at 3.15 and 1 at 3.16 Å)", "Zn3": "2 Co at 2.43 and 2.52 Å, 7 Zn at 2.54 to 3.04 Å and 3 Sc (1 at 2.96, 1 at 2.99 and 1 at 3.06 Å)"}, "lowest_mixture_of_other_formulas": [{"formula": "ScZn3", "space_group": "Pnma", "share_of_atoms": 0.8, "formation_energy_eV_per_atom": -0.359, "structure_is_by_analogy": true}, {"formula": "Co", "share_of_atoms": 0.2}], "energy_above_that_mixture_meV_per_atom": 102}, "notes_on_the_results": {"notes": ["The crystal's relaxation began in space group P2_1/m with 10 atoms in the primitive cell, and didn't keep that symmetry."]}, "run_times": {"relaxation_and_ground_state": ["The learned potential PET-OMat, first guess at the structure, which DFT may not use (10 atoms): 9 s on 4 vCPUs (AMD EPYC).", "r²SCAN single point, 2 runs (10 atoms): 12 s (60 k-points, spin-polarised) and 18 s (216 k-points, light settings) on 4 vCPUs.", "r²SCAN single point, 24 runs (spin-polarised): from 9 s (10 atoms, 216 k-points, light settings) to 2.9 min (40 atoms, 192 k-points) on 16 vCPUs (AMD EPYC), summing to 13 min.", "r²SCAN relaxation, 5 runs (spin-polarised): from 32 s (10 atoms, 252 k-points, 7 steps) to 6.3 min (40 atoms, 192 k-points, 5 steps) on 16 vCPUs (AMD EPYC), summing to 14 min.", "r²SCAN single point (10 atoms, 216 k-points, spin-polarised, light settings): 2.4 min on 16 vCPUs (AMD EPYC).", "r²SCAN single point with band energies (10 atoms, 630 k-points, bands at 805 k-points, spin-polarised): 63 s on 16 vCPUs (AMD EPYC).", "Together these used 8.2 vCPU-hours."]}}